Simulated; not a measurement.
{"material": "amorphous SiO₂/largely crystalline HfO₂ with an oxide layer of 75% Sr and 25% In", "family": "dipole layers between amorphous silica and largely crystalline hafnia", "design": {"dopant": "Sr", "codopant": "In", "share": 25}, "added_cations_1e14_per_cm2": {"In": 1.81, "Sr": 5.44}, "method": "Learned potentials made this structure. NEP89 quenched the two films, and PET-MAD relaxed them, and then, with every mass set to 25 u, melted the middle of the stack at 5000 K, held it at 3200 K for 4.5 ps, cooled it to 1400 K in 9 ps and then to 100 K, and relaxed it. r²SCAN at 500 eV (PAW, Γ point, dipole correction) then relaxed it for up to 12 steps, towards 0.12 eV/Å. Atoms tagged 0 stayed where the potentials put them, and those tagged 2 moved as one body. The undoped stacks' and crystalline oxides' values were calculated beforehand in the DFT code, with the same PAW files. A threshold shift is the vacuum step of a blank, which is the same stack with a layer of HfO₂, less this stack's.", "check_against_measurements": "This method missed its check: for six elements, differences between mean shifts were 0.32 V off, where 0.25 was allowed and predicting no change gives 0.44. That supports a large change's direction, and not its size. The other quantities are unchecked. No measured shift was compared for In. Measured with Sr alone, in other stacks: the most negative of five caps of unknown dose (Kirsch et al., Applied Physics Letters, 2008), whose shifts were 0.25 to 0.6 V in size (Sivasubramani et al., VLSI Symposium 2007).", "limits": "There is no silicon channel, gate metal or fixed charge, and the layer was put at the interface by hand. The potentials have no explicit long-range electrostatics. PET-MAD's energies favour large dipoles more than r²SCAN's do, so it probably exaggerates differences between layers. The slab's free faces can set its gap. The melt's height is fixed by an assumed volume for each oxide, which the added thickness mostly repeats.", "note": "This is one small glass. Its step scatters from glass to glass by 0.6 to 1.2 V, depending on the layer, so only the mean of many is a prediction. A state's shares are as the DFT code divides it among the atoms, and another division would give other shares.", "zero_of_the_shifts": "The blank only adds HfO₂ to HfO₂, which should shift nothing, yet its vacuum step lies 0.26 ± 0.05 V from that of the stack with no layer, for an unknown cause. So the zero of these shifts is unsure by about that much, and those from the blank were mostly more negative than the measured ones.", "threshold_shift_of_all_cells_V": {"mean": -1.067, "standard_error": 0.08, "cells": 127, "mean_from_the_stack_with_no_layer": -0.805}, "left_out_of_the_mean_because": "the gap was under 0.2 eV", "r2SCAN": {"vacuum_step_hafnia_less_silica_eV": 1.064, "slab_gap_eV": 0.032, "highest_filled_state_shares": {"O": 0.96, "Si": 0.01, "Hf": 0.03, "Sr": 0.0, "In": 0.0}, "lowest_empty_state_shares": {"O": 0.96, "Si": 0.0, "Hf": 0.04, "Sr": 0.0, "In": 0.0}, "threshold_shift_V": -2.353, "largest_force_left_eV_per_angstrom": 0.117, "dopants": {"In": {"effective_coordination_number": 3.8, "oxygen_bond_angstrom": 2.381, "share_of_its_oxygens_on_Si": 0.62, "share_of_its_oxygens_on_Hf": 0.38}, "Sr": {"effective_coordination_number": 5.55, "oxygen_bond_angstrom": 2.584, "share_of_its_oxygens_on_Si": 0.57, "share_of_its_oxygens_on_Hf": 0.63}}, "Si_O_Si_bridges": 41, "oxygens_on_one_Si": 14, "O_O_bonds": 0}, "structure_from_the_learned_potentials": {"cell_angstrom": [10.5, 10.5, 29.0], "elements": "O O O Si O Si Si Si Si O O O Si O O Si O O Si O Si O O Si O Si O Si O Si O O O O O Si O O Si O Si O O O O O O Si O O O O O O O Si O Si Si Si Si O Si O O O O O Si O O O O Hf O Hf Hf O O O O O O O O O Hf Hf O O O Hf O Hf O O O O Hf O Hf O O O Hf O Hf Hf O O O O Hf Hf Hf O Hf Hf O Hf O O O Hf Hf Hf O O O Hf O Hf O O O O O O O O Hf O O O O Sr Sr Sr O O O O Sr O In Sr In O O Sr O", "tags": "10100111100101111100001100001000111111010101001000010001111010110101010022122122122221112121112222212211211121221221111211112212122111212111122211111111111111111", "positions_angstrom": [[2.798, 5.272, 10.231], [8.64, 5.703, 7.501], [2.382, 9.823, 8.973], [5.654, 4.928, 6.691], [6.681, 10.021, 8.801], [6.07, 1.114, 9.177], [8.094, 6.498, 15.423], [2.615, 6.448, 11.424], [1.576, 4.786, 9.238], [6.353, 4.644, 8.138], [8.553, 8.902, 7.383], [8.128, 8.104, 14.994], [1.719, 0.686, 8.482], [5.719, 1.222, 12.549], [7.474, 6.059, 11.859], [10.091, 0.719, 10.544], [4.776, 0.668, 10.036], [9.277, 2.127, 10.595], [2.967, 1.622, 5.913], [2.766, 3.223, 5.602], [8.082, 9.222, 8.88], [2.188, 3.916, 7.971], [7.855, 7.853, 9.749], [9.523, 3.683, 10.702], [8.873, 7.211, 5.354], [7.969, 4.474, 8.348], [9.904, 9.843, 5.342], [2.728, 4.519, 6.556], [6.565, 5.964, 15.471], [0.227, 0.651, 5.883], [0.451, 7.987, 6.723], [4.494, 1.259, 5.42], [6.908, 3.845, 13.166], [9.197, 10.187, 9.585], [8.466, 4.557, 9.839], [2.858, 8.37, 9.319], [9.384, 4.204, 12.214], [9.834, 10.333, 14.967], [8.563, 2.838, 5.96], [1.003, 1.23, 9.8], [8.208, 5.837, 5.93], [6.777, 2.309, 9.885], [2.876, 1.287, 7.507], [3.366, 2.043, 11.742], [8.455, 3.114, 7.574], [5.592, 3.574, 5.826], [3.557, 1.356, 16.45], [9.53, 8.482, 6.169], [0.432, 0.506, 7.499], [6.58, 5.996, 5.883], [1.726, 0.815, 5.221], [2.015, 7.741, 10.547], [4.114, 5.325, 6.817], [0.811, 6.047, 8.51], [7.326, 1.817, 5.545], [7.74, 7.626, 11.417], [10.314, 0.204, 12.007], [0.718, 0.552, 15.452], [4.75, 8.402, 11.374], [1.43, 6.865, 7.258], [4.394, 0.828, 11.676], [1.761, 5.754, 6.107], [8.076, 4.935, 12.955], [0.535, 4.014, 10.174], [8.563, 4.352, 5.274], [4.12, 6.968, 11.856], [5.712, 1.647, 7.658], [4.442, 8.334, 9.717], [5.797, 2.002, 6.088], [6.309, 8.446, 11.74], [2.737, 7.598, 7.888], [9.898, 2.016, 5.579], [8.177, 3.12, 21.966], [9.651, 10.119, 23.35], [4.187, 1.567, 19.432], [9.653, 3.119, 23.35], [1.814, 8.369, 22.247], [9.882, 8.642, 18.6], [0.447, 4.867, 23.718], [2.927, 6.619, 21.963], [0.624, 7.816, 15.436], [5.648, 6.621, 21.769], [8.506, 1.371, 23.779], [3.254, 4.869, 23.777], [8.175, 6.622, 21.967], [3.443, 8.12, 16.083], [5.411, 5.086, 17.048], [2.923, 9.946, 16.707], [0.446, 8.37, 23.721], [2.682, 9.94, 18.713], [5.646, 10.12, 21.769], [4.607, 10.131, 19.637], [6.147, 0.812, 15.542], [9.608, 8.702, 16.498], [0.4, 3.119, 21.762], [5.695, 1.369, 23.726], [2.929, 3.12, 21.962], [8.506, 8.372, 23.779], [4.4, 3.118, 23.353], [3.76, 3.248, 14.392], [7.064, 1.371, 22.254], [3.253, 1.37, 23.776], [3.986, 9.708, 11.965], [1.611, 6.58, 17.986], [7.065, 4.87, 22.253], [6.321, 6.832, 17.75], [2.795, 6.715, 19.57], [8.087, 9.93, 19.072], [0.398, 10.118, 21.764], [7.193, 8.384, 20.124], [0.398, 6.62, 21.764], [8.507, 4.872, 23.778], [5.329, 1.634, 17.42], [7.062, 8.371, 22.256], [1.816, 4.868, 22.247], [1.555, 3.134, 17.893], [2.038, 6.556, 16.065], [2.715, 3.01, 19.389], [7.226, 5.214, 20.115], [4.398, 10.119, 23.354], [1.576, 8.289, 20.228], [9.008, 6.624, 16.778], [2.06, 4.886, 20.168], [6.016, 6.714, 19.656], [1.815, 1.37, 22.247], [9.651, 6.62, 23.35], [6.49, 0.65, 19.242], [5.695, 4.869, 23.723], [1.683, 1.393, 20.175], [4.398, 6.618, 23.353], [5.65, 3.119, 21.769], [0.773, 10.114, 19.463], [9.537, 0.61, 19.533], [6.254, 3.288, 16.504], [3.253, 8.369, 23.775], [4.9, 10.012, 17.641], [0.446, 1.37, 23.718], [4.42, 5.621, 18.983], [1.71, 6.047, 12.615], [4.345, 8.088, 19.901], [2.63, 3.342, 16.174], [2.926, 10.12, 21.963], [8.175, 10.12, 21.966], [5.694, 8.369, 23.728], [1.98, 10.225, 14.83], [7.937, 10.316, 13.499], [5.947, 8.578, 16.079], [0.662, 8.696, 13.161], [7.935, 9.675, 17.157], [0.99, 2.118, 15.249], [3.745, 5.353, 16.138], [4.143, 3.395, 17.783], [1.62, 3.467, 13.174], [8.881, 8.337, 12.21], [5.662, 2.486, 14.447], [9.705, 6.215, 19.193], [5.226, 8.942, 7.184], [1.44, 4.782, 15.358], [0.781, 10.399, 17.044], [5.397, 3.651, 11.287], [8.78, 5.618, 14.219]]}, "structure_after_r2SCAN": {"cell_angstrom": [10.5, 10.5, 29.0], "elements": "O O O Si O Si Si Si Si O O O Si O O Si O O Si O Si O O Si O Si O Si O Si O O O O O Si O O Si O Si O O O O O O Si O O O O O O O Si O Si Si Si Si O Si O O O O O Si O O O O Hf O Hf Hf O O O O O O O O O Hf Hf O O O Hf O Hf O O O O Hf O Hf O O O Hf O Hf Hf O O O O Hf Hf Hf O Hf Hf O Hf O O O Hf Hf Hf O O O Hf O Hf O O O O O O O O Hf O O O O Sr Sr Sr O O O O Sr O In Sr In O O Sr O", "tags": "10100111100101111100001100001000111111010101001000010001111010110101010022122122122221112121112222212211211121221221111211112212122111212111122211111111111111111", "positions_angstrom": [[2.807, 5.27, 10.225], [8.64, 5.703, 7.501], [2.382, 9.821, 8.964], [5.654, 4.928, 6.691], [6.681, 10.021, 8.801], [6.058, 1.112, 9.174], [8.039, 6.484, 15.321], [2.634, 6.453, 11.41], [1.581, 4.79, 9.231], [6.353, 4.644, 8.138], [8.553, 8.902, 7.383], [8.067, 8.079, 14.859], [1.719, 0.686, 8.482], [5.715, 1.2, 12.494], [7.494, 6.044, 11.816], [10.081, 0.728, 10.521], [4.751, 0.648, 10.006], [9.262, 2.13, 10.509], [2.967, 1.622, 5.913], [2.766, 3.223, 5.602], [8.082, 9.222, 8.88], [2.188, 3.916, 7.971], [7.841, 7.831, 9.704], [9.532, 3.675, 10.669], [8.873, 7.211, 5.354], [7.969, 4.474, 8.348], [9.904, 9.843, 5.342], [2.728, 4.519, 6.556], [6.53, 5.903, 15.332], [0.227, 0.651, 5.883], [0.451, 7.987, 6.723], [4.494, 1.259, 5.42], [6.916, 3.814, 13.07], [9.201, 10.175, 9.58], [8.485, 4.569, 9.828], [2.871, 8.376, 9.308], [9.403, 4.174, 12.188], [9.785, 10.324, 14.867], [8.563, 2.838, 5.96], [1.005, 1.229, 9.8], [8.208, 5.837, 5.93], [6.746, 2.312, 9.894], [2.876, 1.287, 7.507], [3.329, 1.992, 11.716], [8.455, 3.114, 7.574], [5.592, 3.574, 5.826], [3.506, 1.331, 16.323], [9.53, 8.482, 6.169], [0.432, 0.506, 7.499], [6.58, 5.996, 5.883], [1.726, 0.815, 5.221], [2.036, 7.748, 10.541], [4.114, 5.325, 6.817], [0.811, 6.047, 8.51], [7.326, 1.817, 5.545], [7.759, 7.6, 11.365], [10.275, 0.243, 11.997], [0.678, 0.527, 15.334], [4.777, 8.385, 11.346], [1.43, 6.865, 7.258], [4.383, 0.801, 11.646], [1.761, 5.754, 6.107], [8.082, 4.91, 12.902], [0.552, 4.004, 10.167], [8.563, 4.352, 5.274], [4.149, 6.95, 11.828], [5.712, 1.647, 7.658], [4.459, 8.325, 9.692], [5.797, 2.002, 6.088], [6.337, 8.43, 11.709], [2.737, 7.598, 7.888], [9.898, 2.016, 5.579], [8.081, 3.187, 21.764], [9.555, 10.186, 23.149], [4.022, 1.487, 19.351], [9.557, 3.186, 23.149], [1.718, 8.436, 22.046], [9.735, 8.705, 18.492], [0.351, 4.934, 23.516], [2.831, 6.686, 21.761], [0.535, 7.791, 15.294], [5.552, 6.688, 21.567], [8.41, 1.437, 23.577], [3.159, 4.936, 23.575], [8.079, 6.689, 21.765], [3.374, 8.094, 15.899], [5.37, 5.04, 16.918], [2.876, 9.912, 16.582], [0.35, 8.437, 23.52], [2.629, 9.935, 18.613], [5.551, 10.186, 21.568], [4.553, 10.077, 19.528], [6.084, 0.761, 15.435], [9.538, 8.694, 16.372], [0.304, 3.185, 21.561], [5.599, 1.436, 23.524], [2.833, 3.186, 21.761], [8.41, 8.438, 23.578], [4.305, 3.185, 23.151], [3.793, 3.267, 14.23], [6.968, 1.437, 22.053], [3.158, 1.437, 23.574], [4.006, 9.678, 11.952], [1.547, 6.617, 17.76], [6.97, 4.937, 22.051], [6.18, 6.845, 17.556], [2.677, 6.74, 19.371], [8.007, 10.006, 18.898], [0.302, 10.185, 21.562], [6.988, 8.496, 19.899], [0.302, 6.687, 21.562], [8.411, 4.939, 23.576], [5.328, 1.587, 17.281], [6.966, 8.438, 22.054], [1.72, 4.934, 22.046], [1.575, 3.225, 17.756], [1.977, 6.522, 15.856], [2.718, 3.106, 19.268], [7.144, 5.274, 19.891], [4.302, 10.186, 23.152], [1.445, 8.32, 20.0], [8.912, 6.65, 16.697], [1.942, 4.94, 19.978], [5.902, 6.746, 19.484], [1.719, 1.436, 22.045], [9.555, 6.687, 23.149], [6.401, 0.771, 19.003], [5.6, 4.935, 23.521], [1.606, 1.485, 19.953], [4.303, 6.685, 23.151], [5.554, 3.185, 21.567], [0.665, 10.192, 19.292], [9.458, 0.71, 19.3], [6.238, 3.242, 16.34], [3.157, 8.436, 23.573], [4.825, 9.97, 17.505], [0.35, 1.437, 23.517], [4.312, 5.629, 18.806], [1.717, 6.079, 12.603], [4.213, 8.085, 19.736], [2.586, 3.298, 16.048], [2.83, 10.186, 21.762], [8.079, 10.187, 21.765], [5.598, 8.436, 23.526], [1.932, 10.2, 14.704], [7.957, 10.296, 13.342], [5.867, 8.568, 15.887], [0.674, 8.683, 13.046], [7.866, 9.728, 16.984], [0.981, 2.091, 15.126], [3.695, 5.279, 16.013], [4.185, 3.346, 17.714], [1.541, 3.468, 13.064], [8.922, 8.325, 12.107], [5.705, 2.488, 14.35], [9.558, 6.242, 19.166], [5.259, 8.91, 7.186], [1.416, 4.722, 15.176], [0.745, 10.377, 16.922], [5.311, 3.65, 11.269], [8.786, 5.582, 14.171]]}, "run_times": ["melt and quench of 2 cells with the learned potential PET-MAD, 64 runs (161 atoms): 3,834 to 8,552 s each on 4 vCPUs (AMD EPYC).", "r²SCAN relaxation, 128 runs (161 atoms): 103 to 1,333 s each on 16 vCPUs (AMD EPYC, Intel Xeon).", "HSE06 single point, 4 runs (161 atoms): 414 to 574 s each on 16 vCPUs (AMD EPYC)."]}